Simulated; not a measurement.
{"material": "Zn0.67Mg0.33O with Ce on 2.08% of the cation sites and compensating vacancies on 2.08% of the cation sites, stress-free", "wanted": "its permittivity, stiffness and piezoelectric constants", "series": ["Zn0.67Mg0.33O with 1 X on cation sites and 1 cation vacancy, in a cell of 48 formula units, stress-free: the element X changes", "Zn0.67Mg0.33O with n Ce on cation sites and n cation vacancies, in a cell of 48 formula units, stress-free: the number n changes"], "method": "Plane-wave PAW DFT in our DFT code, at 0 K, in a neutral periodic cell of 48 formula units, Zn30Mg16CeO48, with a smooth cutoff centred at 570 eV (510 in HSE06). Structures were searched with the learned potential PET-MAD, and relaxed on the forces of r²SCAN+rVV10. The cations are in one fixed quasi-random arrangement. Vacancies and guest anions are on the lowest sites that a search of the stress-free phase found. The cell's a and c are relaxed, and it keeps its hexagonal shape. Values in r²SCAN, PBEsol, LDA and HSE06 are each relaxed again in that functional, on its own lattice. Gaps are between the last filled and the first empty level on four k-points that include Γ, after a search for lower electronic states. Optical permittivities and Born charges are by perturbation theory, on k-points that our DFT code refines. The ions' harmonic response, the stiffness and the Berry phases are by finite differences on a shifted 2×2×2 k-mesh, and in HSE06 on those four points.", "definitions": "Permittivities are relative and at fixed strain, stiffnesses are at fixed field, and piezoelectric constants are the proper ones. All are those of one domain, with no part from moving walls, hopping defects or a change of phase. Axis 3 is c, from a cation to the anion that it bonds along c, and the tensors are averaged about it. d33f = e33/C33 and e31f = e31 − e33·C13/C33 are a clamped film's, kt² = e33²/(e33² + ε₀·ε33·C33), and the sound speed is the longitudinal one at open circuit. The effective polar frequency is that at which one vibration with all the Born charges' strength would give the ions' part of the permittivity. The shifts are means along axis 3, for a field or a strain along it, and linearity is tested only there. Coordinations are Hoppe's effective ones.", "known_errors": ["Mean errors of r²SCAN+rVV10 against measurements at room temperature, with marks that were set beforehand: undoped wurtzites' stiffness, 5% on 15 values (mark 10%); undoped wurtzites' piezoelectric constants, 17% on 6 values (mark 20%); undoped wurtzites' static permittivity, 8% on 5 values (mark 15%); d33 in wurtzite alloys other than AlScN, 57% on 4 values (mark 30%), which misses; their gain in d33, 37% on 6 changes with doping (mark 50%); wurtzites' optical permittivity, 12% on 11 values (mark 10%) and 37% on 5 changes with doping (mark 50%), which misses.", "For ZnO and its alloys alone, the sizes were off by these amounts: static permittivity +12 to +18% (2 values); constants e +9 to +43% (3 values); constants d +71 to +122% (2 values); stiffness −19 to +14% (5 values); optical permittivity +13 to +20% (7 values).", "Most alloys' measured values are films' or resonators', and laboratories differ by up to about half, so that error may not all be the method's. Strained films, GaN's piezoelectric constants and hosts other than AlN, GaN and ZnO weren't checked against measurements.", "Against denser k-meshes, in three alloys, the semilocal permittivities, stiffnesses and e33 moved by 0.2% at most, and the shears' e by under 2%.", "In 8 polar cells VASP, along our DFT code's patterns of shifts, differed on average by 12.6% in the ions' part of ε33, 1.2% in e33 and 0.3% in C33.", "In 12 nitride alloys, the standard deviation between two or three quasi-random arrangements was 0 to 8% in e33, 1 to 12% in d33f and 0 to 5% in ε33."], "phases": {"wurtzite": {"static_permittivity_33": {"r²SCAN+rVV10": 9.06, "r²SCAN": 9.09, "PBEsol": 9.77, "LDA": 9.31, "HSE06": 8.73}, "static_permittivity_11": {"r²SCAN+rVV10": 8.69, "r²SCAN": 8.55, "PBEsol": 9.1, "LDA": 9.03, "HSE06": 7.91}, "optical_permittivity_33": {"r²SCAN+rVV10": 3.81, "r²SCAN": 3.78, "PBEsol": 4.26, "LDA": 4.18, "HSE06": 3.44}, "optical_permittivity_11": {"r²SCAN+rVV10": 3.74, "r²SCAN": 3.71, "PBEsol": 4.17, "LDA": 4.09, "HSE06": 3.37}, "e33_C_per_m2": {"r²SCAN+rVV10": 1.56, "r²SCAN": 1.47, "PBEsol": 1.45, "LDA": 1.57, "HSE06": 1.35}, "e31_C_per_m2": {"r²SCAN+rVV10": -0.5, "r²SCAN": -0.49, "PBEsol": -0.5, "LDA": -0.49, "HSE06": -0.47}, "e15_C_per_m2": {"r²SCAN+rVV10": -0.35, "r²SCAN": -0.36, "PBEsol": -0.38, "LDA": -0.37, "HSE06": -0.37}, "d33_pm_per_V": {"r²SCAN+rVV10": 15.5, "r²SCAN": 14.1, "PBEsol": 14.7, "LDA": 15.0, "HSE06": 12.3}, "d31_pm_per_V": {"r²SCAN+rVV10": -6.8, "r²SCAN": -6.2, "PBEsol": -6.5, "LDA": -6.6, "HSE06": -5.4}, "d15_pm_per_V": {"r²SCAN+rVV10": -9.3, "r²SCAN": -9.1, "PBEsol": -10.5, "LDA": -9.8, "HSE06": -8.5}, "d33f_pm_per_V": {"r²SCAN+rVV10": 8.44, "r²SCAN": 7.87, "PBEsol": 8.06, "LDA": 8.14, "HSE06": 7.12}, "e31f_C_per_m2": {"r²SCAN+rVV10": -1.32, "r²SCAN": -1.23, "PBEsol": -1.23, "LDA": -1.3, "HSE06": -1.12}, "thickness_coupling_kt2_percent": {"r²SCAN+rVV10": 14.1, "r²SCAN": 12.5, "PBEsol": 11.9, "LDA": 13.4, "HSE06": 11.1}, "C33_GPa": {"r²SCAN+rVV10": 185, "r²SCAN": 187, "PBEsol": 180, "LDA": 193, "HSE06": 190}, "C11_GPa": {"r²SCAN+rVV10": 186, "r²SCAN": 188, "PBEsol": 179, "LDA": 189, "HSE06": 193}, "C12_GPa": {"r²SCAN+rVV10": 110, "r²SCAN": 107, "PBEsol": 103, "LDA": 111, "HSE06": 104}, "C13_GPa": {"r²SCAN+rVV10": 97, "r²SCAN": 94, "PBEsol": 91, "LDA": 99, "HSE06": 91}, "C44_GPa": {"r²SCAN+rVV10": 38, "r²SCAN": 39, "PBEsol": 37, "LDA": 37, "HSE06": 43}, "sound_speed_along_c_km_per_s": {"r²SCAN+rVV10": 6.69, "r²SCAN": 6.7, "PBEsol": 6.55, "LDA": 6.71, "HSE06": 6.73}, "gap_eV": {"r²SCAN+rVV10": 1.46, "r²SCAN": 1.42, "PBEsol": 1.27, "LDA": 1.31, "HSE06": 3.1}, "lattice_constants_A": {"r²SCAN+rVV10": [3.235, 5.184], "r²SCAN": [3.245, 5.201], "PBEsol": [3.243, 5.204], "LDA": [3.201, 5.143], "HSE06": [3.254, 5.208]}, "what_explains_them_in_r²SCAN+rVV10": {"c_over_a": 1.602, "mean_u": 0.3797, "least_and_most_buckling_of_a_column_A": [0.61, 0.69], "volume_per_cation_site_A3": 23.49, "density_g_per_cm3": 4.798, "by_element": {"Zn": {"coordination": 4.0, "bond_A": 1.971, "bader_charge_e": 1.27, "born_charge_11_33_e": [2.01, 2.06], "shift_against_O_pm_per_MV_per_cm": 0.32, "shift_against_O_pm_per_percent_of_strain": 1.41}, "Mg": {"coordination": 4.0, "bond_A": 1.96, "bader_charge_e": 1.73, "born_charge_11_33_e": [1.9, 1.98], "shift_against_O_pm_per_MV_per_cm": 0.28, "shift_against_O_pm_per_percent_of_strain": 1.37}, "Ce": {"coordination": 4.3, "bond_A": 2.2, "bader_charge_e": 2.34, "born_charge_11_33_e": [4.77, 5.28], "shift_against_O_pm_per_MV_per_cm": 0.73, "shift_against_O_pm_per_percent_of_strain": 3.04}, "O": {"coordination": 3.9, "bond_A": 1.97, "bader_charge_e": -1.42, "born_charge_11_33_e": [-1.99, -2.06]}}, "largest_shear_stress_that_the_held_shape_leaves_GPa": 0.8, "vacancies'_and_guest_anions'_sites": [{"what": "cation vacancy", "bonded_sites": ["O", "O", "O", "O"], "nearest_dopant_A": 3.2}], "effective_polar_frequency_11_33_per_cm": [382, 384], "ions'_part_of_the_permittivity_33": {"linear": 5.24, "between fields of ±1 MV/cm": 5.25}, "with_the_ions_clamped": {"e33_C_per_m2": -0.49, "C33_GPa": 293}, "ions'_part_of_e33_C_per_m2": {"linear": 2.05, "between strains of ±0.5%": 2.05}}}}, "changes": {"from": "ZnO with Mg on 33.3% of the cation sites, stress-free", "the wurtzite phase's static permittivity along c": {"r²SCAN+rVV10": 0.84, "r²SCAN": 0.77, "PBEsol": 0.75, "LDA": 0.82, "HSE06": 0.67, "methods_agree_on_the_sign": "yes"}, "the wurtzite phase's e33, in C/m²": {"r²SCAN+rVV10": 0.11, "r²SCAN": 0.08, "PBEsol": 0.07, "LDA": 0.12, "HSE06": 0.04, "methods_agree_on_the_sign": "yes"}, "the wurtzite phase's d33 with its plane clamped, in pm/V": {"r²SCAN+rVV10": 1.09, "r²SCAN": 0.83, "PBEsol": 0.8, "LDA": 1.12, "HSE06": 0.47, "methods_agree_on_the_sign": "yes"}, "the wurtzite phase's thickness coupling kt², in %": {"r²SCAN+rVV10": 1.3, "r²SCAN": 0.8, "PBEsol": 0.7, "LDA": 1.5, "HSE06": 0.2, "methods_agree_on_the_sign": "yes"}, "the wurtzite phase's C33, in GPa": {"r²SCAN+rVV10": -12, "r²SCAN": -10, "PBEsol": -10, "LDA": -13, "HSE06": -8, "methods_agree_on_the_sign": "yes"}}, "r²SCAN+rVV10_structure_of_the_wurtzite_phase": {"cell_A": [[9.705, 0.0, 0.0], [0.0, 11.207, 0.0], [0.0, 0.0, 10.368]], "fractional_positions": {"Zn": "0.0058 0.9976 0.9998; 0.1730 0.2475 0.9996; 0.0020 0.1623 0.2464; 0.0048 0.0041 0.5069; 0.1666 0.2517 0.4979; 0.0024 0.1683 0.7522; 0.1662 0.4156 0.7468; 0.2043 0.9287 0.2471; 0.9980 0.5057 0.4839; 0.0044 0.6603 0.7519; 0.1710 0.9138 0.7549; 0.3424 0.1683 0.2527; 0.4962 0.4100 0.2494; 0.5045 0.2454 0.5000; 0.3341 0.4954 0.0007; 0.4945 0.7474 0.0028; 0.5223 0.9101 0.2493; 0.4949 0.7457 0.4968; 0.5052 0.9125 0.7496; 0.8343 0.2474 0.9989; 0.6737 0.1535 0.2483; 0.6723 0.9945 0.4943; 0.8349 0.2495 0.4985; 0.6692 0.1630 0.7502; 0.8358 0.4157 0.7461; 0.6635 0.4917 0.9995; 0.6664 0.4947 0.4965; 0.8191 0.7387 0.5272; 0.6549 0.6581 0.7504; 0.8370 0.9193 0.7523", "Mg": "0.1629 0.4117 0.2466; 0.9995 0.4964 0.0040; 0.1611 0.7477 0.0029; 0.1651 0.7484 0.5042; 0.3430 0.9986 0.9949; 0.5041 0.2457 0.9990; 0.3363 0.9967 0.5009; 0.3345 0.1638 0.7474; 0.4995 0.4125 0.7473; 0.3168 0.6649 0.2493; 0.3316 0.4970 0.4992; 0.3314 0.6627 0.7537; 0.6779 0.9938 0.0066; 0.8337 0.4122 0.2453; 0.8261 0.7405 0.9757; 0.6496 0.6546 0.2455", "Ce": "0.9395 0.8200 0.2764", "O": "0.0201 0.9929 0.1931; 0.1731 0.2430 0.1909; 0.0014 0.1647 0.4385; 0.1658 0.4170 0.4374; 0.0056 0.9993 0.6944; 0.1690 0.2479 0.6886; 0.0037 0.1638 0.9424; 0.1661 0.4138 0.9374; 0.9992 0.4827 0.1863; 0.1563 0.7637 0.1945; 0.9897 0.6805 0.4429; 0.1664 0.9139 0.4367; 0.0006 0.4990 0.6799; 0.1675 0.7481 0.6921; 0.0004 0.6617 0.9402; 0.1744 0.9139 0.9445; 0.3607 0.0045 0.1841; 0.5085 0.2454 0.1887; 0.3341 0.1630 0.4435; 0.4973 0.4128 0.4415; 0.3363 0.9965 0.6903; 0.5018 0.2460 0.6910; 0.3383 0.1637 0.9365; 0.4976 0.4104 0.9367; 0.3305 0.4977 0.1923; 0.4868 0.7444 0.1936; 0.3261 0.6634 0.4398; 0.5015 0.9131 0.4409; 0.3349 0.4987 0.6889; 0.4951 0.7463 0.6879; 0.3269 0.6643 0.9438; 0.5095 0.9130 0.9402; 0.6849 0.9896 0.1938; 0.8359 0.2435 0.1894; 0.6702 0.1619 0.4407; 0.8326 0.4148 0.4364; 0.6706 0.9963 0.6869; 0.8354 0.2473 0.6892; 0.6695 0.1596 0.9409; 0.8332 0.4139 0.9365; 0.6624 0.4907 0.1896; 0.8048 0.7334 0.1644; 0.6650 0.6644 0.4365; 0.8429 0.9051 0.4535; 0.6657 0.4951 0.6865; 0.8288 0.7454 0.7113; 0.6545 0.6578 0.9382; 0.8419 0.9119 0.9415"}}, "run_times": ["one phase's search with PET-MAD, and its r²SCAN+rVV10 relaxations in our DFT code, 2 runs (95 atoms): 346 to 583 s each on 8 vCPUs (Intel Xeon).", "r²SCAN+rVV10 relaxations and responses to fields and strains, for 1 phase, in our DFT code (95 atoms): 2,988 s on 16 vCPUs (AMD EPYC).", "the phases relaxed again in r²SCAN, in our DFT code, with steps from PET-MAD (95 atoms): 204 s on 8 vCPUs (Intel Xeon).", "r²SCAN relaxations and responses to fields and strains, for 1 phase, in our DFT code (95 atoms): 3,723 s on 16 vCPUs (Intel Xeon).", "the phases relaxed again in PBEsol, in our DFT code, with steps from PET-MAD (95 atoms): 46 s on 8 vCPUs (AMD EPYC).", "PBEsol relaxations and responses to fields and strains, for 1 phase, in our DFT code (95 atoms): 4,547 s on 16 vCPUs (Intel Xeon).", "the phases relaxed again in LDA, in our DFT code, with steps from PET-MAD (95 atoms): 51 s on 8 vCPUs (Intel Xeon).", "LDA relaxations and responses to fields and strains, for 1 phase, in our DFT code (95 atoms): 3,601 s on 16 vCPUs (Intel Xeon).", "HSE06 relaxations and responses to fields and strains, for 1 phase, in our DFT code (95 atoms): 19,586 s on 16 vCPUs (Intel Xeon)."]}